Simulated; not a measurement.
{"formula": "CsAgSe", "space_group": "Cmcm", "property": "band gap", "method": {"name": "HSE06, without phonons or spin–orbit coupling, but for the values that name the coupling", "program": "dft", "known_error": "In our tests on 80 compounds of Cu or Ag, HSE06 missed the measured gap by 0.35 eV on average, and was usually too narrow."}, "notes": ["Coordinates of k are in the reciprocal axes of the conventional cell."], "structure": {"cell": {"a": 5.178, "b": 16.104, "c": 5.543}, "sites": [["Cs", "4c", 0, 0.3492, 0.25], ["Ag", "4a", 0, 0, 0], ["Se", "4c", 0, 0.128, 0.25]], "relaxed_in": "r²SCAN+rVV10", "starting_structure": "a calculated one from the Open Quantum Materials Database"}, "values": {"band_gap_eV": 2.77, "gap_type": "indirect, but nearly direct", "valence_top_at": "zone-boundary point k = (0, 1, 0)", "conduction_bottom_at": "Γ", "least_direct_gap_eV": 2.78, "least_direct_gap_at": "Γ", "band_gap_with_spin_orbit_eV": 2.68}, "ground_state": {"method": "r²SCAN+rVV10", "program": "dft", "energy_above_hull_meV_per_atom": 7, "band_gap_eV": 2.16, "magnetic_order": "none"}, "notes_on_the_results": {"notes": ["The gap with spin–orbit coupling is HSE06's, less the 0.09 eV that the coupling takes from the gap in r²SCAN on this structure."]}, "run_times": {"this_property": ["HSE06 single point with band energies (6 atoms, 36 k-points, bands at 3 k-points): 25 s on 16 vCPUs (Intel Xeon).", "r²SCAN single point, 2 runs (6 atoms): 6 s (36 k-points) and 17 s (200 k-points) on 4 vCPUs (Intel Xeon).", "r²SCAN single point with band energies, 2 runs (6 atoms, 36 k-points): 8 s (bands at 16 k-points) and 15 s (bands at 72 k-points) on 4 vCPUs (Intel Xeon).", "r²SCAN+SOC single point with band energies (6 atoms, 36 k-points, with a search for the band edges over many further k-points): 7 s on 16 vCPUs (AMD EPYC).", "Together these used 12 vCPU-minutes.", "Of these, the runs added for a study of the band edges with spin–orbit coupling (methods run: r²SCAN, r²SCAN+SOC) used 4.9 vCPU-minutes.", "A calculation may also rest on runs that weren't added for it."]}}